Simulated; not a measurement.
{"formula": "Ti4Co5Zn", "space_group": "P4/mmm", "property": "plasma frequency and Fermi velocity", "method": {"name": "r²SCAN", "program": "The DFT code and BoltzTraP2 26.3.1", "known_error": "In our tests on 28 metals, its plasma frequencies missed the measured ones by 13% in the median and were mostly too high, most of all in the magnets Fe and FeSn, at 1.7 and 2.6 times the measured."}, "notes": ["BoltzTraP2 interpolated the bands from 1452 irreducible k-points. The sums over the Fermi surface are at 300 K, without spin–orbit coupling. The plasma frequency is Drude's, unscreened. All electrons are taken to have one mean free path λ, which isn't calculated. Correlations that make electrons heavier are left out.", "These are the figures of the magnetic order that is given, and can change much with that order.", "The remaining notes are on the crystal's structure and ground state.", "r²SCAN puts the magnetic metals Cr, Fe and Co too low in energy beside many of their compounds, so one that has been made can seem unstable, most of all where that element is among its competing phases.", "r²SCAN can give a metal moments that are too large, or that the real one lacks, and can choose the wrong order."], "structure": {"cell": {"a": 2.984, "c": 14.561}, "sites": [["Ti", "2g", 0, 0, 0.103], ["Ti", "2g", 0, 0, 0.3091], ["Co", "1c", 0.5, 0.5, 0], ["Co", "2h", 0.5, 0.5, 0.2052], ["Co", "2h", 0.5, 0.5, 0.4026], ["Zn", "1b", 0, 0, 0.5]], "relaxed_in": "r²SCAN", "starting_structure": "a calculated one from the Alexandria database"}, "values": {"plasma_frequency_eV": 3.09, "rms_fermi_velocity_1e5_m_per_s": 3.09, "resistivity_times_mean_free_path_1e-16_ohm_m2": 17.8, "lowest_plasma_frequency_eV": 0.61, "highest_plasma_frequency_eV": 3.76, "resistivity_times_mean_free_path_along_best_axis_1e-16_ohm_m2": 12.1, "resistivity_times_mean_free_path_along_worst_axis_1e-16_ohm_m2": 269}, "ground_state": {"method": "r²SCAN", "program": "dft", "energy_above_hull_meV_per_atom": 20, "magnetic_order": "antiferromagnetic"}, "notes_on_the_results": {"notes": ["The plasma frequency is 3.76 eV in the ab plane and 0.61 along c, with a root mean square of 3.09. On their own k-mesh, these sums have 0.49 states per eV and atom at the Fermi level.", "The resistivity times λ is 12.1 × 10⁻¹⁶ Ω m² in the ab plane and 269 along c, with a harmonic mean of 17.8."]}, "run_times": {"this_property": ["r²SCAN single point with band energies, 14 runs (20 atoms, 338 k-points, spin-polarised): from 31 s (bands at 49 k-points) to 2.2 min (bands at 320 k-points) on 16 vCPUs (AMD EPYC), summing to 19 min.", "BoltzTraP2, band interpolation and Boltzmann transport, 5 runs (20 atoms, 18 bands): from 4 s (49 irreducible k-points) to 22 s (1,452 irreducible k-points) on 4 vCPUs (AMD EPYC), summing to 41 s.", "Together these used 5.1 vCPU-hours."]}}